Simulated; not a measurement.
{"formula": "Tl3Bi2MnSe6", "space_group": "C2/m", "property": "electric field gradients and quadrupole couplings", "method": {"name": "r²SCAN+rVV10", "program": "dft", "known_error": "In our tests on 74 crystals, none a known magnet or with a U, 83 quadrupole couplings lay typically 10% from the measured ones, but small ones can be far off, and in four salts with nearly degenerate d orbitals Fe's Mössbauer splittings were mostly 1.6 to 3 times too large."}, "notes": ["The gradients are for atoms at rest. Vzz is the tensor's principal value of largest size. A coupling is the size of eQVzz/h, for the isotope's tabulated quadrupole moment Q (Stone, IAEA, INDC(NDS)-0833, 2021, and for Bi arXiv:2503.19488). A site's number counts its element's sites in the structure's order. The gradients are calculated with harder PAW data than usual, which can change the gradients at elements other than Bi by about a tenth.", "Spin–orbit coupling is left out, which can move the gradients at and beside Tl and Bi. In our tests it moved some heavy elements' by next to nothing, and Bi's in Bi₂Se₃ by over half.", "The gradients are those of the magnetic state, whose order, uneven filling of the orbitals or slight distortion can give a site a gradient or an asymmetry that the structure's symmetry forbids. Where it makes a site's atoms differ, the largest is given. An NQR line leaves out the hyperfine field of that order, which would split it.", "The remaining notes are on the crystal's structure and ground state.", "Without a U, r²SCAN+rVV10 can turn an insulating sulfide or selenide with moments into a metal, as r²SCAN did GaV₄S₈ in our tests, though most such metals had no gap in HSE06 either.", "r²SCAN+rVV10 can give a metal moments that are too large, or that the real one lacks, and can choose the wrong order."], "caution": "Some of these results are doubtful; see the notes after them.", "values": {"sites": {"Tl1": {"Vzz_1e21_V_per_m2": -8.79, "asymmetry": 0.18}, "Tl2": {"Vzz_1e21_V_per_m2": -6.8, "asymmetry": 0.0}, "Bi": {"Vzz_1e21_V_per_m2": 0.51, "asymmetry": 0.07, "Vzz_axis": "towards a neighbouring Se", "isotope": "209Bi", "quadrupole_coupling_size_MHz": 5.24, "highest_NQR_line_MHz": 0.873}, "Mn": {"Vzz_1e21_V_per_m2": 0.58, "asymmetry": 0.07, "isotope": "55Mn", "quadrupole_coupling_size_MHz": 4.66, "highest_NQR_line_MHz": 1.4}, "Se1": {"Vzz_1e21_V_per_m2": -5.27, "asymmetry": 0.62}, "Se2": {"Vzz_1e21_V_per_m2": -3.1, "asymmetry": 0.64}}}, "structure": {"cell": {"a": 7.17, "b": 12.345, "c": 7.768, "beta": 107.93}, "sites": [["Tl", "2a", 0, 0, 0], ["Tl", "4g", 0, 0.323, 0], ["Bi", "4h", 0, 0.1646, 0.5], ["Mn", "2d", 0, 0.5, 0.5], ["Se", "4i", 0.2636, 0, 0.7196], ["Se", "8j", 0.2207, 0.3475, 0.7064]], "relaxed_in": "r²SCAN+rVV10", "starting_structure": "a calculated one from the Alexandria database"}, "ground_state": {"method": "r²SCAN+rVV10", "program": "dft", "energy_above_hull_meV_per_atom": 25, "magnetic_order": "ferromagnetic"}, "notes_on_the_results": {"notes": ["At Bi, a coarser mesh of k-points changes the gradient by 13%.", "By Löwdin's projections, Bi's p orbital along the axis of Vzz holds 0.77 electrons, and the two across it 0.77 each on average. These counts move charge from anions to cations, so they compare only between sites with like neighbours, and to about 0.03 electron. In our tests an imbalance of under 0.2 electron followed the gradient poorly.", "At Tl1, Tl2, Mn, Se1 and Se2, a coarser mesh of k-points may change the gradient by up to a quarter, or by 0.04 × 10²¹ V/m² where it is small.", "The remaining notes are on the crystal's structure and ground state.", "The ground state's Fermi level lies about 0.6 eV below a gap of about 0.5 eV, with 1 hole between them for every 12 atoms."]}, "run_times": {"this_property": ["r²SCAN+rVV10 single point with electric field gradients, 2 runs (12 atoms, spin-polarised, 800 eV cutoff): 3.4 min (294 k-points) and 15 min (648 k-points) on 16 vCPUs (Intel Xeon).", "r²SCAN+rVV10 single point (12 atoms, 294 k-points, spin-polarised): 2.1 min on 16 vCPUs (Intel Xeon).", "Together these used 5.5 vCPU-hours."]}}